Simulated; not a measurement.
{"formula": "Ti2NiAl3", "space_group": "P6_3/mmc", "property": "Bader charges", "method": {"name": "r²SCAN, with Bader's analysis of the density", "program": "our DFT code", "known_error": "In our tests on over 100 crystals, our DFT code's and VASP's mean charges of an element differed by 0.01 e in the median, and by about 0.3 e at most, in perchlorates, where our DFT code's match a calculation with all the electrons."}, "notes": ["A Bader charge is not an oxidation state: in a salt it's usually smaller, and in an alloy it also counts how the atoms share the space.", "Our own script averages the atoms' charges, and gives any maximum of the density on a bond between two like atoms of a non-metal or metalloid to those atoms.", "Electrons between the atoms, as in an electride, count as an atom's unless the density has a maximum there.", "The remaining notes are on the crystal's structure and ground state.", "r²SCAN can give a metal moments that are too large, or that the real one lacks, and can choose the wrong order."], "structure": {"cell": {"a": 5.121, "c": 7.831}, "sites": [["Ti", "4f", "1/3", "2/3", 0.0658], ["Ni", "2a", 0, 0, 0], ["Al", "6h", 0.8325, 0.665, 0.25]], "relaxed_in": "r²SCAN", "starting_structure": "a calculated one from the Materials Project"}, "values": {"mean_charges_e": {"Ti": 1.07, "Ni": -3.01, "Al": 0.29}, "mean_basin_volumes_Å3": {"Ti": 12.5, "Ni": 24.2, "Al": 13.3}}, "ground_state": {"method": "r²SCAN", "program": "our DFT code", "energy_above_hull_meV_per_atom": 0, "magnetic_order": "ferromagnetic"}, "run_times": {"this_property": ["Our DFT code, r²SCAN single point with Bader charges (12 atoms, 1,008 k-points, spin-polarised): 30 s on 16 vCPUs (AMD EPYC)."]}}